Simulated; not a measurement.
{"formula": "Y3BiO3", "space_group": "C2/m", "property": "electric field gradients and quadrupole couplings", "method": {"name": "r²SCAN", "program": "dft", "known_error": "In our tests on 74 crystals, 83 quadrupole couplings of various elements lay typically 10% from the measured ones, and within 25% four times in five, though small ones can be far off."}, "notes": ["The gradients are for atoms at rest. Vzz is the tensor's principal value of largest size. A coupling is the size of eQVzz/h, for the isotope's tabulated quadrupole moment Q (Stone, IAEA, INDC(NDS)-0833, 2021, and for Bi arXiv:2503.19488). A site's number counts its element's sites in the structure's order. The gradients are calculated with harder PAW data than usual, which can change the gradients at elements other than Bi by about a tenth.", "Spin–orbit coupling is left out, which can move the gradients at and beside Bi. In our tests it moved some heavy elements' by next to nothing, and Bi's in Bi₂Se₃ by over half."], "caution": "The crystal's structure or ground state is in some doubt; see the notes after the results.", "values": {"sites": {"Y1": {"Vzz_1e21_V_per_m2": 9.3, "asymmetry": 0.61}, "Y2": {"Vzz_1e21_V_per_m2": 10.7, "asymmetry": 0.05}, "Y3": {"Vzz_1e21_V_per_m2": 13.6, "asymmetry": 0.53}, "Bi": {"Vzz_1e21_V_per_m2": 8.57, "asymmetry": 0.53, "Vzz_axis": "at 57° to its shortest bond (to Y)", "isotope": "209Bi", "quadrupole_coupling_size_MHz": 87.5, "highest_NQR_line_MHz": 14.2}, "O1": {"Vzz_1e21_V_per_m2": 2.42, "asymmetry": 0.29, "isotope": "17O", "quadrupole_coupling_size_MHz": 1.5, "highest_NQR_line_MHz": 0.441}, "O2": {"Vzz_1e21_V_per_m2": -1.06, "asymmetry": 0.69, "isotope": "17O", "quadrupole_coupling_size_MHz": 0.655, "highest_NQR_line_MHz": 0.182}, "O3": {"Vzz_1e21_V_per_m2": 1.39, "asymmetry": 0.4, "isotope": "17O", "quadrupole_coupling_size_MHz": 0.859, "highest_NQR_line_MHz": 0.25}}}, "structure": {"cell": {"a": 13.114, "b": 3.897, "c": 11.737, "beta": 118.43}, "sites": [["Y", "4i", 0.1221, 0, 0.4403], ["Y", "4i", 0.1291, 0, 0.9038], ["Y", "4i", 0.3459, 0, 0.795], ["Bi", "4i", 0.3815, 0, 0.3197], ["O", "4i", 0.0623, 0, 0.1911], ["O", "4i", 0.3108, 0, 0.5922], ["O", "4i", 0.3374, 0, 0.9857]], "relaxed_in": "r²SCAN", "starting_structure": "a guess, made by putting other elements into another crystal's structure, and relaxing or resizing it with learned potentials"}, "ground_state": {"method": "r²SCAN", "program": "dft", "energy_above_hull_meV_per_atom": 36, "magnetic_order": "none"}, "notes_on_the_results": {"notes": ["By Löwdin's projections, Bi's p orbital along the axis of Vzz holds 1.35 electrons, and the two across it 1.36 each on average. These counts move charge from anions to cations, so they compare only between sites with like neighbours, and to about 0.03 electron. In our tests an imbalance of under 0.2 electron followed the gradient poorly.", "The remaining notes are on the crystal's structure and ground state.", "In r²SCAN, a gap as narrow as this crystal's is often half the real one, or less."]}, "run_times": {"this_property": ["r²SCAN single point with electric field gradients (14 atoms, 160 k-points, 800 eV cutoff): 13 s on 16 vCPUs (AMD EPYC).", "r²SCAN single point (14 atoms, 160 k-points): 8 s on 16 vCPUs (AMD EPYC).", "Together these used 5.6 vCPU-minutes."]}}